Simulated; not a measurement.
{"formula": "Sn4SbTe3", "space_group": "I4/mmm", "property": "Bader charges", "method": {"name": "r²SCAN+rVV10, with Bader's analysis of the density", "program": "our DFT code", "known_error": "In our tests on over 100 crystals, our DFT code's and VASP's mean charges of an element differed by 0.01 e in the median, and by about 0.3 e at most, in perchlorates, where our DFT code's match a calculation with all the electrons."}, "notes": ["Sites are numbered by element in the order of the structure's list, and are given only where an element's atoms differ by 0.05 e or more.", "A Bader charge is not an oxidation state: in a salt it's usually smaller, and in an alloy it also counts how the atoms share the space.", "Our own script averages the atoms' charges, and gives any maximum of the density on a bond between two like atoms of a non-metal or metalloid to those atoms.", "Electrons between the atoms, as in an electride, count as an atom's unless the density has a maximum there.", "The values leave out spin–orbit coupling."], "structure": {"cell": {"a": 6.233, "c": 12.616}, "sites": [["Sn", "4c", 0, 0.5, 0], ["Sn", "4e", 0, 0, 0.2428], ["Sb", "2a", 0, 0, 0], ["Te", "2b", 0, 0, 0.5], ["Te", "4d", 0, 0.5, 0.25]], "relaxed_in": "r²SCAN+rVV10", "starting_structure": "a calculated one from the Alexandria database"}, "values": {"mean_charges_e": {"Sn": 0.6, "Sb": -0.45, "Te": -0.65}, "charges_of_unlike_sites_e": {"Sn1": 0.57, "Sn2": 0.62}, "mean_basin_volumes_Å3": {"Sn": 25.6, "Sb": 34.0, "Te": 36.2}}, "ground_state": {"method": "r²SCAN+rVV10", "program": "our DFT code", "energy_above_hull_meV_per_atom": 22, "magnetic_order": "none"}, "run_times": {"this_property": ["Our DFT code, r²SCAN+rVV10 single point with Bader charges (8 atoms, 392 k-points): 27 s on 4 vCPUs (AMD EPYC)."]}}